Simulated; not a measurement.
{"formula": "CsK2Yb(PO4)2", "space_group": "P-3m1", "property": "magnetic ground state among collinear orders", "method": {"name": "r²SCAN", "program": "dft", "known_error": "On compounds of Ce, Yb and the actinides in our tests, it told rightly whether a magnet has a net moment or is an antiferromagnet in 29 of 41, and gave moments to 30 of 43 that have no magnetic order."}, "notes": ["The moments are spins alone, and a site's is that within a sphere whose radius is about 0.4 of its atom's shortest bond.", "The values with spin–orbit coupling rest on a further run, with no atom moved and the spins started along c. All the others leave it out.", "r²SCAN binds trivalent Yb too weakly, by about 0.6 eV for each Yb atom beyond its usual error, and divalent YbCl₂ by 0.4, in our tests against measurement. It also puts Yb's filled 4f levels too high, which narrows the gap of a compound of divalent Yb or closes it.", "Beside the open 4f shell of trivalent Ce, Eu or Yb, the gap in r²SCAN usually opens at the 4f levels, and was 4 to 8 times too narrow in our tests on five oxides.", "With spin–orbit coupling a gap in r²SCAN is usually too narrow, so it needn't be nearer the real one than the gap without."], "caution": "Some of these results are doubtful; see the notes after them.", "structure": {"cell": {"a": 5.64, "c": 7.903}, "sites": [["Cs", "1a", 0, 0, 0], ["K", "2d", "1/3", "2/3", 0.2579], ["Yb", "1b", 0, 0, 0.5], ["P", "2d", "1/3", "2/3", 0.7296], ["O", "2d", "1/3", "2/3", 0.9209], ["O", "6i", 0.1845, 0.8155, 0.6607]], "relaxed_in": "r²SCAN", "starting_structure": "a measured one from the Crystallography Open Database"}, "values": {"magnetic_order": "ferromagnetic", "kind_of_order_is_decided_in_this_method": false, "net_moment_μB_per_formula_unit": 1.0, "magnetisation_T": 0.054, "site_moments_μB": {"Yb": 0.93}, "with_spin_orbit": {"sizes_of_spin_moments_μB": {"Yb": 0.85}, "net_spin_moment_μB_per_formula_unit": 0.92}, "without_it_on_the_same_k_points": {"sizes_of_spin_moments_μB": {"Yb": 0.93}, "net_spin_moment_μB_per_formula_unit": 1.0}, "list_of_orders": [{"order": "spins opposed in 2/3 of the Yb–Yb pairs at 5.64 Å and none at 7.90 Å", "energy_meV_per_magnetic_atom": -0.2}, {"order": "spins opposed in 2/3 of the Yb–Yb pairs at 5.64 Å and all at 7.90 Å", "energy_meV_per_magnetic_atom": -0.2}, {"order": "spins opposed in none of the Yb–Yb pairs at 5.64 Å and all at 7.90 Å", "energy_meV_per_magnetic_atom": -0.1}, {"order": "parallel spins", "energy_meV_per_magnetic_atom": 0}]}, "ground_state": {"method": "r²SCAN", "program": "dft", "energy_above_hull_meV_per_atom": 0}, "notes_on_the_results": {"notes": ["By their coarse meshes of k-points, the list's energies can be several meV off.", "The lowest orders that were compared lie within 1 meV per magnetic atom of each other, so in this method the crystal would order only below about 10 K, if at all, unless other pairs of spins couple more strongly.", "The magnetic order is undecided, since the lowest states are too close to rank with confidence. One of them has opposed spins and no net moment, and the values are for another.", "No state is clearly lower than this one, of those found from five collinear starts. The list's distances and energies, per Yb, are from rougher runs with fewer k-points, on the structure relaxed from parallel spins. With the full k-points, and relaxed only where that promised a gain, the best other state lies 0.2 meV per Yb lower. That is so slight that parallel spins are shown by convention. The gap depends on the order: in r²SCAN and on the same k-points, another state, with opposed spins and no net moment, has a gap that is 0.07 eV wider. The list leaves out the state without moments, which lies at +703."]}}